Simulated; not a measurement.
{"formula": "KMnUS3", "space_group": "Cmcm", "property": "electric field gradients and quadrupole couplings", "method": {"name": "r²SCAN", "program": "dft", "known_error": "In our tests on 74 crystals, none a known magnet or with a U, 83 quadrupole couplings lay typically 10% from the measured ones, but small ones can be far off, and in four salts with nearly degenerate d orbitals Fe's Mössbauer splittings were mostly 1.6 to 3 times too large."}, "notes": ["The gradients are for atoms at rest. Vzz is the tensor's principal value of largest size. A coupling is the size of eQVzz/h, for the isotope's tabulated quadrupole moment Q (Stone, IAEA, INDC(NDS)-0833, 2021). A site's number counts its element's sites in the structure's order.", "Spin–orbit coupling is left out, which can move the gradients at and beside U. In our tests it moved some heavy elements' by next to nothing, and Bi's in Bi₂Se₃ by over half.", "The gradients are those of the magnetic state, whose order, uneven filling of the orbitals or slight distortion can give a site a gradient or an asymmetry that the structure's symmetry forbids. Where it makes a site's atoms differ, the largest is given. An NQR line leaves out the hyperfine field of that order, which would split it.", "The remaining notes are on the crystal's structure and ground state.", "A partly filled 5f shell has several states in r²SCAN, and a calculation can end in one that is up to 0.1 eV per atom above the lowest, with another gap and another ranking of the magnetic orders.", "The ground state's moments on uranium are the spins alone, without the orbital moments that spin–orbit coupling brings. The real moments on uranium, and their order, may be quite different, or they may vanish.", "r²SCAN puts the filled 5f levels of uranium too high and the empty ones too low, which can close a gap, and then makes its magnetic order unreliable.", "Without a U, r²SCAN can turn an insulating sulfide or selenide with moments into a metal, as r²SCAN did GaV₄S₈ in our tests, though most such metals had no gap in HSE06 either.", "r²SCAN can give a metal moments that are too large, or that the real one lacks, and can choose the wrong order."], "caution": "Some of these results are doubtful; see the notes after them.", "structure": {"cell": {"a": 4.032, "b": 14.132, "c": 10.712}, "sites": [["K", "4c", 0, 0.2601, 0.25], ["Mn", "4c", 0, 0.5372, 0.25], ["U", "4a", 0, 0, 0], ["S", "4c", 0, 0.9407, 0.25], ["S", "8f", 0, 0.3734, 0.5654]], "relaxed_in": "r²SCAN", "starting_structure": "a calculated one from the Alexandria database"}, "values": {"sites": {"K": {"Vzz_1e21_V_per_m2": -0.39, "asymmetry": 0.43, "isotope": "39K", "quadrupole_coupling_size_MHz": 0.573, "highest_NQR_line_MHz": 0.295}, "Mn": {"Vzz_1e21_V_per_m2": -4.85, "asymmetry": 0.06, "Vzz_axis": "along c", "isotope": "55Mn", "quadrupole_coupling_size_MHz": 38.7, "highest_NQR_line_MHz": 11.6}, "U": {"Vzz_1e21_V_per_m2": null}, "S1": {"Vzz_1e21_V_per_m2": 2.94, "asymmetry": 0.66, "isotope": "33S", "quadrupole_coupling_size_MHz": 4.93, "highest_NQR_line_MHz": 2.64}, "S2": {"Vzz_1e21_V_per_m2": 2.94, "asymmetry": 0.02, "isotope": "33S", "quadrupole_coupling_size_MHz": 4.94, "highest_NQR_line_MHz": 2.47}}}, "ground_state": {"method": "r²SCAN", "program": "dft", "energy_above_hull_meV_per_atom": 13, "magnetic_order": "ferrimagnetic", "kind_of_order_is_decided_in_this_method": false}, "notes_on_the_results": {"notes": ["In 10²¹ V/m², Vzz comes out as +19.2 (asymmetry 0.56) at U. That isn't given as a value, since the f shell may be partly filled, and this calculation can't be relied on for which of its orbitals are filled.", "By Löwdin's projections, Mn's d orbitals hold 5.51 electrons, and dxy + dx²−y² − (dxz + dyz)/2 − dz² is −0.10, with z along the axis of Vzz. These counts move charge from anions to cations, so they compare only between sites with like neighbours, and to about 0.03 electron. A positive imbalance makes Vzz more positive, but uneven p orbitals, which aren't counted, often outweigh it.", "At K, S1 and S2, a coarser mesh of k-points may change the gradient by up to a quarter, or by 0.04 × 10²¹ V/m² where it is small.", "The remaining notes are on the crystal's structure and ground state.", "The magnetic order is undecided, since the lowest states are too close to rank with confidence."]}, "run_times": {"this_property": ["r²SCAN single point with electric field gradients, 2 runs (12 atoms, spin-polarised): 82 s (288 k-points) and 2.9 min (648 k-points) on 16 vCPUs (Intel Xeon).", "r²SCAN single point (12 atoms, 288 k-points, spin-polarised): 30 s on 16 vCPUs (AMD EPYC).", "Together these used 76 vCPU-minutes."]}}